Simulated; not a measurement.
{"material": "amorphous Ga₂O₃", "defect": "interstitial N", "method": "These results are calculated by density functional theory, in the hybrid HSE06 unless a key names another functional. The film is modelled by 6 periodic cells, with no surface, which were chosen from 8 for a low energy and a wide gap. First the learned potential PET-MAD-S 1.6 quenched them from the melt at about 50 K/ps, with springs to keep hot anions from pairing. r²SCAN then aged each by keeping whichever of over 100 local disturbances lowered it, and r²SCAN+rVV10 relaxed it to zero stress. Plain r²SCAN then relaxed its atoms once more. Each site is a random hollow of a cell. The film only relaxes about the defect, and isn't melted or annealed with it, so an impurity that was there during growth may be bonded otherwise. The search can move the defect by a bond or more, and to another place at each charge. Our plane-wave PAW DFT code relaxed each charge at fixed volume and spin, first in r²SCAN (500 eV) from distorted starts and from the neighbouring charges' structures, and then in HSE06 (450 eV) from the best of those, at the k-point (¼, ¼, ¼), with Γ too for the band edges. Spin–orbit coupling and zero-point motion are left out. Charged cells have Kumagai and Oba's correction, and vertical levels that of Gake et al., both in our own code, with the film's dielectric constants from perturbation theory in r²SCAN, at Γ in one to three of its cells.", "known_error": "In our tests, mostly on vacancies, H and main-group guests in oxides and nitrides, a site's thermodynamic level in HSE06 moved by 0.05 eV in VASP at the same structures (root mean square), by 0.2 in a cell four times as large, and by 0.2 with 60% more starts, which moved a mean of six sites by 0.1. Most hardly moved, and a few by 1 eV or more. Those starts moved HSE06's vertical levels by 0.4 eV, and formation energies in both HSE06 and r²SCAN by 0.2, apart from two sites in Si₃N₄. Where we compared them, HSE06's gaps of such cells lay from about 1.5 eV under measured ones (SiO₂ and AlN) to about 1 over (Nb₂O₅), so whether a level near an edge is in a real film's gap isn't settled.", "check_against_measurements": "In HSE06, eleven vertical levels in amorphous oxides were 0.9 eV from measured absorption, photoemission and detrapping energies (root mean square), which misses our bar of 0.6, though an absorption also has the attraction that these leave out. The error in a change was 1.2 eV, against 2.1 for predicting none. HSE06's thermodynamic levels in two silicate glasses failed against redox potentials in melts: under 80% of pairs were in order, and changes were worse than predicting none. A melt compensates each charge and these cells don't, and the errors follow the defect's charge, by about 1 eV for each unit.", "definitions": "A level is the Fermi level at which two relaxed charges are equal in energy, whatever barrier lies between them. A vertical level keeps the atoms of its first charge, and has no attraction between electron and hole. Each method's edges are its own highest filled and lowest empty levels of the same cell with nothing added. They can be tail states, and they and the film's own traps can lie on the miscoordinated atoms that a fast quench leaves. U is the level at which a charge gains an electron less that at which it loses one. It is given only at sites where every carrier is on or beside the defect, so its mean needn't be the difference of the mean levels. A carrier counts as spread if under about half of it lies in a sphere of 15 atoms' volume. So small a cell can't hold a shallow, hydrogen-like state. A state with no unpaired electron is spin-restricted. Each method has its own state of each charge, which is the lowest that it found, except that one with a spread carrier has to be 0.7 eV lower to count, and one with a carrier trapped elsewhere 0.5 eV. Charges that weren't tried can be lower, as the film itself can trap further carriers. A bond is any contact within 0.45 Å of the covalent radii's sum that no third atom bridges at over 80°. Formation energies have the Fermi level at the method's own valence edge, and exchange atoms with N₂ molecules. They leave out what the glass itself gained, where undoing the defect shows a gain. An atom's spin or share is that in its Voronoi cell.", "charges_tried": ["+1", "0", "−1", "−2", "−3"], "site": "6 of 6", "place_angstrom": [1.48, 0.46, 0.14], "the_host_cells_atoms_by_number_of_bonds_in_r2scan": {"Ga": {"4": 22, "5": 18, "6": 2}, "O": {"2": 3, "3": 56, "4": 4}}, "structure_before_relaxing_made_from_the_r2scan_host": {"lattice_angstrom": [[10.767, -0.296, 0.068], [-0.297, 10.896, -0.041], [0.068, -0.041, 10.843]], "positions_angstrom": {"Ga1": [1.14, 9.29, 4.59], "Ga2": [8.13, 7.17, 9.25], "Ga3": [4.79, 4.86, 0.23], "Ga4": [2.76, 0.01, 2.78], "Ga5": [1.93, 0.48, 8.75], "Ga6": [10.46, 2.01, 8.88], "Ga7": [9.62, 10.47, 2.36], "Ga8": [2.63, 6.65, 9.75], "Ga9": [4.43, 1.13, 6.6], "Ga10": [5.37, 4.27, 3.19], "Ga11": [-0.05, 8.77, 7.74], "Ga12": [5.37, 4.88, 6.39], "Ga13": [1.69, 6.55, 6.71], "Ga14": [8.33, 4.07, 7.97], "Ga15": [5.57, 1.28, 2.25], "Ga16": [6.08, 7.31, 3.98], "Ga17": [6.95, 11.04, 4.67], "Ga18": [4.02, 10.32, 0.0], "Ga19": [9.45, 6.31, 5.85], "Ga20": [8.25, 4.19, 0.0], "Ga21": [6.28, 8.05, 6.69], "Ga22": [5.65, 3.15, 8.64], "Ga23": [2.65, 7.14, 3.75], "Ga24": [8.39, 2.48, 2.87], "Ga25": [3.41, 2.12, 11.18], "Ga26": [9.33, 2.96, 5.45], "Ga27": [10.01, 5.32, 2.82], "Ga28": [4.48, 9.49, 4.92], "Ga29": [5.53, 7.92, 10.11], "Ga30": [7.33, 6.42, 1.52], "Ga31": [8.85, 9.33, 5.57], "Ga32": [0.51, 1.8, 3.92], "Ga33": [7.67, 0.89, 7.79], "Ga34": [1.18, 8.7, 1.13], "Ga35": [2.63, 3.78, 7.97], "Ga36": [0.85, 4.3, 10.81], "Ga37": [6.8, 9.46, 1.71], "Ga38": [7.45, 1.35, 10.71], "Ga39": [3.2, 9.1, 7.88], "Ga40": [9.34, 10.01, 10.29], "Ga41": [2.76, 3.79, 5.13], "Ga42": [2.18, 4.18, 2.38], "O43": [0.66, 10.89, 3.37], "O44": [6.39, 8.95, 4.95], "O45": [4.17, 9.08, 9.45], "O46": [4.62, 4.16, 4.86], "O47": [1.85, 3.05, 0.83], "O48": [8.11, 0.2, 9.44], "O49": [8.92, 5.49, 1.32], "O50": [6.5, -0.11, 2.95], "O51": [2.04, 2.83, 3.69], "O52": [9.03, 2.27, 7.66], "O53": [2.38, 5.37, 3.85], "O54": [0.07, 2.28, 5.57], "O55": [6.5, 7.65, 8.47], "O56": [3.31, 2.58, 6.48], "O57": [-0.04, 7.01, 7.15], "O58": [5.67, 0.92, 0.41], "O59": [4.03, 4.42, 1.88], "O60": [1.33, 8.23, 2.96], "O61": [5.92, 6.48, 5.75], "O62": [3.74, 1.43, 2.11], "O63": [6.7, 3.9, 7.17], "O64": [8.67, 10.06, 3.92], "O65": [8.17, 10.5, 0.97], "O66": [7.73, 10.59, 6.42], "O67": [5.39, 0.42, 5.21], "O68": [0.04, 0.58, 9.38], "O69": [8.01, 1.86, 4.66], "O70": [8.22, 2.55, 1.02], "O71": [10.43, 9.47, 0.98], "O72": [10.1, 3.4, 10.07], "O73": [6.35, 2.79, 2.83], "O74": [1.39, 9.46, 8.58], "O75": [2.65, 9.86, 1.26], "O76": [4.5, 3.23, 10.19], "O77": [6.45, 5.7, 3.11], "O78": [9.35, 8.56, 9.07], "O79": [8.32, 7.74, 6.36], "O80": [4.35, 6.46, 10.46], "O81": [1.32, 7.36, -0.02], "O82": [1.92, 4.76, 6.51], "O83": [9.19, 4.58, 6.39], "O84": [7.26, 7.95, 2.61], "O85": [0.71, 5.12, 1.68], "O86": [3.22, 0.03, 7.41], "O87": [4.56, 8.86, 6.66], "O88": [2.82, 10.2, 4.4], "O89": [4.4, 4.49, 7.96], "O90": [2.01, 4.9, 9.48], "O91": [1.53, 2.37, 8.52], "O92": [10.02, 1.42, 2.63], "O93": [5.3, 9.14, 0.75], "O94": [4.32, 7.93, 3.7], "O95": [5.84, 1.42, 7.87], "O96": [7.25, 7.6, 0.01], "O97": [9.37, 3.82, 3.69], "O98": [3.19, 0.66, 10.14], "O99": [7.31, 2.98, 9.57], "O100": [10.65, 9.31, 6.05], "O101": [2.78, 7.21, 8.01], "O102": [6.56, 5.01, 0.49], "O103": [8.53, 5.39, 9.23], "O104": [2.04, 7.79, 5.41], "O105": [9.96, 6.56, 4.15], "N106": [1.48, 0.46, 0.14]}}, "gap_in_hse06_ev": 3.7, "gap_in_r2scan_ev": 2.48, "levels": [{"charges": "+1/0", "above_valence_edge_in_hse06_ev": 1.94, "below_conduction_edge_in_hse06_ev": 1.76, "above_valence_edge_in_r2scan_ev": 1.04}, {"charges": "0/−1", "above_valence_edge_in_hse06_ev": 3.12, "below_conduction_edge_in_hse06_ev": 0.58, "above_valence_edge_in_r2scan_ev": 2.23}, {"charges": "−1/−2", "above_valence_edge_in_hse06_ev": 2.71, "below_conduction_edge_in_hse06_ev": 0.99, "above_valence_edge_in_r2scan_ev": 1.64, "notes_on_hse06": ["Here neither charge is the lowest anywhere in the gap."]}, {"charges": "−2/−3", "above_valence_edge_in_hse06_ev": 2.8, "below_conduction_edge_in_hse06_ev": 0.89, "above_valence_edge_in_r2scan_ev": 1.97}, {"charges": "0/−2", "above_valence_edge_in_hse06_ev": 2.92, "below_conduction_edge_in_hse06_ev": 0.78, "above_valence_edge_in_r2scan_ev": 1.93}, {"charges": "0/−3", "above_valence_edge_in_hse06_ev": 2.88, "below_conduction_edge_in_hse06_ev": 0.82, "above_valence_edge_in_r2scan_ev": 1.95}], "vertical_levels": [{"from_charge": "+1", "to_charge": "0", "above_valence_edge_in_hse06_ev": 4.3, "below_conduction_edge_in_hse06_ev": -0.6, "notes_on_hse06": ["Here it lies within the conduction band."]}, {"from_charge": "0", "to_charge": "+1", "above_valence_edge_in_hse06_ev": 0.05, "below_conduction_edge_in_hse06_ev": 3.65}, {"from_charge": "0", "to_charge": "−1", "above_valence_edge_in_hse06_ev": 4.85, "below_conduction_edge_in_hse06_ev": -1.15, "notes_on_hse06": ["Here it lies within the conduction band."]}, {"from_charge": "−1", "to_charge": "0", "above_valence_edge_in_hse06_ev": 0.48, "below_conduction_edge_in_hse06_ev": 3.22}, {"from_charge": "−2", "to_charge": "−3", "above_valence_edge_in_hse06_ev": 3.95, "below_conduction_edge_in_hse06_ev": -0.25, "notes_on_hse06": ["Here it lies within the conduction band."]}, {"from_charge": "−3", "to_charge": "−2", "above_valence_edge_in_hse06_ev": 1.62, "below_conduction_edge_in_hse06_ev": 2.08}], "u_by_charge_in_hse06_ev": {"0": 1.18, "−1": -0.41, "−2": 0.09}, "states_in_hse06": [{"charge": "+1", "unpaired_electrons": 2, "carriers": "on or beside the defect", "lowest_of_the_charges_tried_at_fermi_levels": "below 1.94 eV", "formation_energy_in_hse06_ev": 1.98, "formation_energy_in_r2scan_ev": 2.67, "correction_included_in_hse06_ev": 0.24, "bonds_of_the_added_N": "O at 1.24, Ga at 2.06 Å", "new_bonds_between_anions": ["O71–N106 at 1.24 Å"], "atoms_with_most_spin": [{"atom": "N106", "spin": 1.24}, {"atom": "O71", "spin": 0.53, "from_the_added_atom_angstrom": 1.2, "bonds": "N at 1.24, Ga at 1.97 Å"}], "other_minima": [{"uncorrected_energy_over_this_in_hse06_ev": 0.25, "unpaired_electrons": 2}, {"uncorrected_energy_over_this_in_hse06_ev": 0.36, "unpaired_electrons": 0}], "unpaired_electrons_tried_in_either_method": [0, 2], "starts": {"HSE06": 3, "r²SCAN": 29}, "largest_force_ev_per_angstrom": 0.027, "relaxed_positions_of_atoms_that_moved_over_0.15_angstrom": {"Ga7": [9.63, 10.63, 2.44], "Ga8": [2.82, 6.48, 9.64], "Ga34": [1.74, 8.37, 1.22], "Ga38": [7.23, 1.56, 10.64], "Ga40": [9.06, 10.14, 10.01], "O48": [7.88, 0.27, 9.47], "O50": [6.66, -0.04, 2.85], "O58": [5.55, 1.02, 0.42], "O65": [8.48, 10.17, 0.97], "O68": [-0.09, 0.57, 9.23], "O71": [11.04, 9.15, 0.52], "O75": [2.92, 9.76, 1.4], "O80": [4.53, 6.37, 10.36], "O81": [1.69, 7.01, 0.15], "O93": [5.5, 9.26, 0.6], "O97": [9.23, 3.89, 3.69], "O102": [6.64, 4.92, 0.59], "N106": [0.56, -0.29, 0.95]}}, {"charge": "0", "unpaired_electrons": 1, "carriers": "on or beside the defect", "lowest_of_the_charges_tried_at_fermi_levels": "above 1.94 eV and below 2.88 eV", "formation_energy_in_hse06_ev": 3.92, "formation_energy_in_r2scan_ev": 3.72, "bonds_of_the_added_N": "O at 1.32, Ga at 1.89, Ga at 2.00 Å", "new_bonds_between_anions": ["O71–N106 at 1.32 Å"], "atoms_with_most_spin": [{"atom": "N106", "spin": 0.67}, {"atom": "O71", "spin": 0.27, "from_the_added_atom_angstrom": 1.3, "bonds": "N at 1.32, Ga at 1.97, Ga at 2.33 Å"}], "unpaired_electrons_tried_in_either_method": [1, 3], "starts": {"HSE06": 1, "r²SCAN": 31}, "largest_force_ev_per_angstrom": 0.037, "relaxed_positions_of_atoms_that_moved_over_0.15_angstrom": {"Ga1": [1.53, 10.03, 5.39], "Ga4": [2.43, -0.38, 2.58], "Ga7": [9.59, 10.64, 2.6], "Ga8": [2.78, 6.38, 9.48], "Ga11": [-0.02, 8.72, 7.93], "Ga13": [1.68, 6.63, 6.56], "Ga15": [5.33, 1.16, 2.37], "Ga18": [4.11, 10.35, -0.11], "Ga23": [2.55, 7.36, 3.75], "Ga26": [9.23, 3.13, 5.35], "Ga31": [8.99, 9.5, 5.77], "Ga32": [0.58, 1.95, 4.07], "Ga34": [1.61, 8.34, 0.82], "Ga35": [2.54, 3.69, 7.82], "Ga38": [7.23, 1.49, 10.72], "Ga40": [9.18, 10.07, 10.23], "Ga41": [2.77, 3.96, 5.06], "O43": [0.73, 11.06, 4.01], "O48": [7.96, 0.23, 9.56], "O51": [2.06, 2.98, 3.67], "O53": [2.38, 5.53, 3.87], "O54": [0.02, 2.63, 5.61], "O58": [5.52, 0.99, 0.47], "O60": [1.43, 8.18, 2.61], "O62": [3.52, 1.2, 2.06], "O64": [8.66, 10.13, 4.09], "O65": [8.42, 10.24, 1.1], "O71": [10.96, 9.38, 0.59], "O73": [6.2, 2.69, 2.81], "O74": [1.5, 9.41, 8.66], "O75": [2.94, 9.59, 1.08], "O80": [4.43, 6.4, 10.35], "O81": [1.38, 7.04, -0.33], "O83": [9.04, 4.67, 6.37], "O86": [2.93, -0.11, 6.97], "O88": [2.98, 10.14, 4.16], "O90": [1.99, 4.73, 9.33], "O91": [1.44, 2.25, 8.37], "O92": [10.0, 1.55, 2.83], "O93": [5.54, 9.28, 0.53], "O95": [5.68, 1.38, 7.87], "O96": [7.21, 7.46, 0.01], "O97": [9.13, 3.94, 3.63], "O100": [10.67, 9.57, 6.5], "O101": [2.88, 7.16, 7.84], "O102": [6.58, 4.9, 0.59], "O104": [1.95, 8.07, 5.43], "N106": [0.68, -0.44, 1.61]}}, {"charge": "−1", "unpaired_electrons": 0, "carriers": "on or beside the defect", "formation_energy_in_hse06_ev": 7.04, "formation_energy_in_r2scan_ev": 5.94, "correction_included_in_hse06_ev": 0.08, "bonds_of_the_added_N": "O at 1.46, Ga at 1.88, Ga at 1.96, Ga at 2.02 Å", "new_bonds_between_anions": ["O98–N106 at 1.46 Å"], "other_minima": [{"uncorrected_energy_over_this_in_hse06_ev": 0.2, "unpaired_electrons": 0}], "unpaired_electrons_tried_in_either_method": [0, 2], "starts": {"HSE06": 2, "r²SCAN": 33}, "largest_force_ev_per_angstrom": 0.052, "relaxed_positions_of_atoms_that_moved_over_0.15_angstrom": {"Ga3": [4.83, 5.0, 0.37], "Ga18": [4.07, 10.47, -0.17], "Ga22": [5.53, 2.99, 8.77], "Ga35": [2.67, 3.55, 7.95], "O59": [4.03, 4.67, 2.02], "O75": [2.54, 10.08, 1.0], "O76": [4.71, 3.31, 10.55], "O86": [3.09, -0.1, 7.22], "O91": [1.33, 2.3, 8.25], "O95": [5.99, 1.32, 7.83], "O98": [3.83, 1.87, 8.78], "N106": [3.26, 1.02, -1.02]}}, {"charge": "−2", "unpaired_electrons": 1, "carriers": "on or beside the defect", "formation_energy_in_hse06_ev": 9.75, "formation_energy_in_r2scan_ev": 7.59, "correction_included_in_hse06_ev": 0.21, "bonds_of_the_added_N": "Ga at 1.87, Ga at 1.89, Ga at 1.94 Å", "atoms_with_most_spin": [{"atom": "N106", "spin": 0.89}], "unpaired_electrons_tried_in_either_method": [1], "starts": {"HSE06": 1, "r²SCAN": 32}, "largest_force_ev_per_angstrom": 0.03, "relaxed_positions_of_atoms_that_moved_over_0.15_angstrom": {"Ga11": [-0.19, 8.73, 7.64], "Ga18": [3.9, 10.15, -0.06], "Ga21": [6.18, 8.04, 6.91], "Ga26": [9.36, 2.87, 5.64], "Ga29": [5.58, 7.95, 9.86], "Ga33": [7.17, 0.07, 8.01], "Ga38": [7.49, 1.51, 10.69], "Ga39": [3.06, 9.01, 7.83], "O45": [3.86, 8.79, 9.49], "O48": [8.27, 0.41, 9.45], "O52": [9.25, 2.51, 7.61], "O55": [6.37, 6.85, 8.44], "O66": [7.81, 10.75, 6.39], "O74": [1.26, 9.43, 8.43], "O83": [9.0, 4.62, 6.26], "O87": [4.36, 8.69, 6.58], "O93": [5.33, 9.21, 0.55], "O95": [5.71, 1.33, 8.0], "O97": [9.54, 3.79, 3.7], "O98": [6.63, -1.61, 8.4], "O101": [2.66, 7.12, 7.98], "O103": [8.71, 5.36, 9.24], "N106": [3.1, 0.64, -0.69]}}, {"charge": "−3", "unpaired_electrons": 0, "lowest_of_the_charges_tried_at_fermi_levels": "above 2.88 eV", "formation_energy_in_hse06_ev": 12.55, "formation_energy_in_r2scan_ev": 9.56, "correction_included_in_hse06_ev": 0.89, "bonds_of_the_added_N": "Ga at 1.79, Ga at 1.81, Ga at 1.84 Å", "unpaired_electrons_tried_in_either_method": [0], "starts": {"HSE06": 1, "r²SCAN": 14}, "largest_force_ev_per_angstrom": 0.028, "relaxed_positions_of_atoms_that_moved_over_0.15_angstrom": {"Ga11": [-0.18, 8.73, 7.65], "Ga13": [1.56, 6.47, 6.66], "Ga18": [3.76, 10.12, -0.12], "Ga19": [9.31, 6.32, 5.78], "Ga21": [6.18, 8.04, 6.9], "Ga26": [9.36, 2.86, 5.64], "Ga29": [5.57, 7.98, 9.85], "Ga33": [7.15, 0.08, 8.02], "Ga37": [6.68, 9.58, 1.61], "Ga38": [7.55, 1.55, 10.7], "Ga39": [3.03, 8.99, 7.79], "O45": [3.79, 8.69, 9.47], "O47": [2.0, 3.13, 0.82], "O48": [8.27, 0.42, 9.45], "O52": [9.26, 2.51, 7.61], "O55": [6.37, 6.86, 8.43], "O58": [5.86, 1.1, 0.45], "O66": [7.79, 10.74, 6.39], "O70": [8.28, 2.71, 1.08], "O74": [1.26, 9.4, 8.47], "O75": [2.64, 9.68, 1.34], "O83": [8.99, 4.62, 6.27], "O84": [7.06, 8.05, 2.52], "O86": [3.11, -0.07, 7.31], "O87": [4.36, 8.66, 6.58], "O93": [5.32, 9.3, 0.44], "O95": [5.72, 1.34, 7.97], "O97": [9.53, 3.79, 3.72], "O98": [6.61, -1.6, 8.39], "O101": [2.63, 7.1, 7.95], "O103": [8.71, 5.38, 9.24], "O105": [9.83, 6.6, 4.09], "N106": [3.16, 0.64, -0.76]}}]}